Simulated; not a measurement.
{"formula": "PdAuSb", "space_group": "I4mm", "property": "orbital make-up of the electronic states", "method": {"name": "r²SCAN, with Löwdin's projections of the states", "program": "our DFT code", "known_error": "In our tests on 61 crystals, our DFT code and VASP agreed within 0.05 eV on a centre and 1 point on a share nine times in ten, but another choice of orbitals often changes a share by 10 to 60% of itself, and typically moves a centre by 0.1 eV, or by 0.3 for an early metal's d and 0.7 for a metal's p."}, "notes": ["Our DFT code projects the states on free atoms' orbitals, made orthogonal by Löwdin's method, and our own script averages over energy, so counts and shares are approximate.", "A shell's centre is the mean energy of the middle 80% of its filled states, over all its element's atoms, and its marks are the means around their 10% and 90% points. Its count includes its share of the bonds, so a formally empty shell has one too.", "Energies are from the Fermi level, and states are counted down to −12 eV, or −17 for Sb 5s and Sb 5p. A shell may have gaps between its marks, so its centre is a mean and needn't be a level. Weight in a distant band can pull a mark far out, and the centre too.", "Densities of states are of both spins, and are converged to about 5%, except beside narrow peaks and in dips. Those at the Fermi level are averaged over about 0.1 eV, so beside a steep edge they take in its tail.", "The rest of the states lies in shells that aren't named, such as most elements' outer s, or in no orbital, as between the atoms. Most metals' empty p shells aren't projected on, so their neighbours' counts and shares take in part of that weight.", "These states are calculated without spin–orbit coupling, which would split Au 5d and Sb 5p."], "values": {"filled_shells": {"Pd 4d": {"electrons_per_atom": 9.4, "centre_eV": -2.91, "lower_mark_eV": -5.2, "upper_mark_eV": -1.7}, "Au 5d": {"electrons_per_atom": 9.7, "centre_eV": -4.74, "lower_mark_eV": -6.1, "upper_mark_eV": -2.6}, "Sb 5s": {"electrons_per_atom": 1.8, "centre_eV": -9.41, "lower_mark_eV": -11.6, "upper_mark_eV": -1.8}, "Sb 5p": {"electrons_per_atom": 3.3, "centre_eV": -4.28, "lower_mark_eV": -6.9, "upper_mark_eV": -0.8}}, "states_at_the_fermi_level_per_eV_per_atom": 0.35, "mean_states_per_eV_per_atom_in_ranges_from_the_fermi_level": {"−1.5 to 0 eV": 0.4, "−0.3 to 0 eV": 0.34, "0 to 0.3 eV": 0.36, "0 to 1.5 eV": 0.37}, "shares_at_the_fermi_level_percent": {"Sb 5p": 43, "Pd 4d": 21, "Au 5d": 7, "Sb 5s": 5, "the rest": 23}, "states_at_the_fermi_level_per_eV_per_atom_of_its_element": {"Pd 4d": 0.22, "Au 5d": 0.078, "Sb 5s": 0.053, "Sb 5p": 0.46}}, "structure": {"cell": {"a": 3.633, "c": 8.533}, "sites": [["Pd", "2a", 0, 0, 0], ["Au", "2a", 0, 0, 0.3324], ["Sb", "2a", 0, 0, 0.6532]], "relaxed_in": "r²SCAN", "starting_structure": "a calculated one from the Alexandria database"}, "ground_state": {"method": "r²SCAN", "program": "our DFT code", "energy_above_hull_meV_per_atom": 133, "magnetic_order": "none"}, "notes_on_the_results": {"notes": ["Within 1.5 eV of the Fermi level the density of states, per eV and atom and averaged over about 0.1 eV, is highest (0.53) at +1.35 eV. Within 1.5 eV of the Fermi level it is lowest (0.30) at +0.80 eV."]}, "run_times": {"this_property": ["Our DFT code, r²SCAN single point with density of states (3 atoms, 11×11×11 k-mesh, 20×20×20 k-mesh for the density of states): 65 s on 4 vCPUs (Intel Xeon)."]}}